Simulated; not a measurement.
{"material": "amorphous Zr₀.₆Hf₀.₄O₂ on GaN", "family": "amorphous insulators on GaN and silicon carbide", "design": {"channel": "GaN", "host": "Zr", "guest": "Hf", "share": 0.4, "nitrogen": 0}, "what": "band alignment of amorphous Zr₀.₆Hf₀.₄O₂ on GaN(0001)", "method": "The line-up is the mean of 10 stacks in r²SCAN, and the insulator's edges are the median of 6 vibrating cells in dielectric-dependent PBE0. All were quenched with the learned potential PET-MAD. The channel's edges are HSE06's, with spin–orbit coupling. The code is our DFT code, but for the channel's lattice and spin–orbit shift and the permittivity, which are VASP's. The interfaces are abrupt, with no interlayer. A stack has a gap if r²SCAN gives it over 0.3 eV at its one k-point. The others are averaged in, and the barriers are unsound if they are the majority. The optical permittivity is from r²SCAN in VASP.", "check_against_measurements": {"summary": "Barriers for holes were compared with 18 photoemission values from three groups, mostly of simple oxides on GaN. A change of insulator within one group's values was 0.63 eV off, against 1.03 eV for predicting no change, but among the metal oxides alone it was hardly better than predicting no change. Barriers for electrons failed the same check (1.6 eV off, no better than no change), and oxynitrides, the interface's own dipole and the other properties are unchecked.", "properties": {"barrier for holes": {"bar": "missed, with an error in a change of 0.63 eV, where 0.5 was allowed and predicting no change gives 1.03", "least_change_taken_as_resolved": "0.65 eV"}}, "failed": {"barrier for electrons": "an error in a change of 1.63 eV, against a bar of 0.50 and 1.60 for predicting no change"}}, "known_limit": "Against 12 measured cases on GaN and SiC, ten of this method's conduction edges were within about 0.8 eV, as often high as low. MgO's was about 3 eV too low, and that of an oxide of Al and Ti 1.5 eV too high. So a change in the barrier for electrons between insulators was no better than predicting none.", "caveats": ["By our own rule, a cell is partly crystallised if its cations' strongest Bragg peak is over half a perfect crystal's. Glassy ones have 0.15 to 0.4 of it, and some lie between.", "The hybrid's gaps of these glasses can miss those of real films by about 2 eV either way. Silica's is 9.9 eV against a measured 8.9 (Afanas'ev and Stesmans, 2000), and MgO's barriers on GaN are 2.3 eV for holes and 0.1 for electrons, against a measured 1.2 and 2.8 (Supardan and colleagues, 2019)."], "against_photoemission": "This very pair wasn't compared. In the check's ZrO₂ on GaN, the insulator's conduction edge over the channel's valence edge is 0.32 eV below one group's measured value, and the barrier for holes is 0.75 eV above one group's measured value. This design may miss by another amount.", "percent_of_stacks_with_a_gap": 100.0, "channel_gap_ev": 3.154, "values": {"electron_barrier_ev": 1.351, "hole_barrier_ev": 1.127, "insulator_gap_ev": 5.632, "density_g_cm3": 6.857, "optical_permittivity": 4.459}, "standard_errors_of_sampling": {"electron_barrier_ev": 0.07, "hole_barrier_ev": 0.068, "insulator_gap_ev": 0.063, "density_g_cm3": 0.102, "optical_permittivity": 0.059}, "partly_crystallised_but_counted_with_the_rest": {"stacks": "1 of 10", "cells_of_the_glass": "0 of 6"}, "definitions": "The barrier for holes is the channel's valence edge less the insulator's, and that for electrons is the insulator's conduction edge less the channel's. By our own rule, the glass's valence edge passes over one filled level for every 20 anions, which in oxides usually puts it 0.2 to 0.7 eV under the highest, and with nitrogen can put it further. Its conduction edge passes over up to as many empty levels that are spread over fewer than ten atoms.", "run_times": ["r²SCAN and HSE06 on the channel's crystal in our DFT code (4 atoms): 11 s on 16 vCPUs (Intel Xeon).", "melt, quench and vibrations of the glass with PET-MAD, 6 runs (99 atoms): 1,718 to 1,877 s each on 4 vCPUs (AMD EPYC).", "r²SCAN relaxation of the glass in our DFT code, 6 runs (99 atoms): 141 to 843 s each on 16 vCPUs (AMD EPYC, Intel Xeon).", "levels of the glass in our DFT code, once with HSE06 and twice with dielectric-dependent PBE0, 6 runs (99 atoms): 269 to 452 s each on 16 vCPUs (AMD EPYC).", "melt and quench of the insulator on the channel with PET-MAD, 10 runs (282 atoms): 961 to 1,487 s each on 16 vCPUs (AMD EPYC).", "r²SCAN relaxation of the stack in our DFT code, 10 runs (372 atoms): 324 to 933 s each on 16 vCPUs (Intel Xeon)."]}